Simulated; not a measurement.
{"formula": "Be2SnSiP4", "space_group": "I-4", "property": "lattice thermal conductivity", "of": {"temperature_K": 600}, "method": {"name": "the phonons' Boltzmann equation with three-phonon, four-phonon and isotope scattering, and wave-like tunnelling between branches, on forces from r²SCAN", "program": "The DFT code, phono3py 4.13 and FourPhonon 1.3, with our own scripts for the force constants", "known_error": "In our test of r²SCAN near 300 K on 44 crystals that are bonded in three dimensions, it lay typically 13% above single crystals' measured values and 50% above polycrystals', and one in ten was off by a factor of 2."}, "notes": ["Sn and Si are ordered here on sites with like surroundings, over which a real sample may mix them at random. The conductivity is the ordered model's. Scattering by disorder is left out, so the disordered alloy's may be several times lower, above all where it mixes unlike masses.", "The conductivity is a mean over directions, for the perfect lattice as it is at 0 K, whether or not that survives to this temperature.", "The force constants were fitted to the forces in 178 randomly displaced supercells, with Born charges found by perturbation theory with r²SCAN.", "The strongest bonds set the cubic forces' share, which says little of a loosely held atom.", "The carriers' medians are weighted by the heat that each mode carries, and that of the free path needn't be the product of the other two. These medians follow whichever modes still carry the heat, so more scattering can raise them.", "Branches are counted from the lowest at each wavevector.", "The phonons' mesh has 1,210 wavevectors, and a listed mode's share of the heat is that of all its equivalent wavevectors together. The modes nearest Γ also stand for the longer waves that the mesh misses, so their shares, and those of the lowest frequencies, depend on the mesh.", "Tunnelling between branches is in the conductivity, and is left out of the shares of the heat and of the medians.", "The grains' walls are taken to scatter every phonon. The values by axis within one grain have the bulk crystal's tunnelling.", "Wavevectors q are in the reciprocal axes of the conventional cell.", "The values leave out spin–orbit coupling.", "The remaining notes are on the crystal's structure and ground state.", "The gap in r²SCAN is typically 20 to 30% too narrow, by our tests."], "values": {"conductivity_W_per_m_K": 18, "conductivity_by_axis_W_per_m_K": {"a": 20, "b": 20, "c": 16}, "isotopically_pure_conductivity_W_per_m_K": 19, "conductivity_in_100_nm_grains_W_per_m_K": 7.5, "conductivity_by_axis_within_one_100_nm_grain_W_per_m_K": {"a": 8.1, "b": 8.1, "c": 6.2}, "frequency_below_which_heat_is_carried_in_100_nm_grains_cm-1": {"50%": 92, "90%": 234}, "percent_of_heat_by_the_lowest_three_branches_in_100_nm_grains": 61, "lattice_thermal_diffusivity_mm2_per_s": 8.6, "isochoric_heat_capacity_MJ_per_m3_K": 2.13, "heat_carriers": {"median_free_path_nm": 190, "median_speed_km_per_s": 3.6, "median_lifetime_ps": 45, "percent_of_heat_capacity_that_carries_half_the_heat": 0.55}, "frequency_below_which_heat_is_carried_cm-1": {"50%": 60, "90%": 176}, "percent_of_heat_by_frequency_cm-1": {"0 to 50": 34, "50 to 75": 30, "75 to 100": 16, "100 to 125": 2, "125 to 150": 2, "150 to 175": 5, "175 to 200": 3, "200 to 225": 3, "over 225": 5}, "percent_of_heat_by_branch": {"1": 39, "2": 20, "3": 23, "4": 3, "5": 3, "6": 3, "7 to 24": 8}, "modes_that_carry_the_most_heat": [{"branch": 1, "at": "q = (1/11, 0, 1/5)", "equivalent_wavevectors": 8, "frequency_cm-1": 32, "speed_km_per_s": 3.6, "lifetime_ps": 390, "percent_of_heat": 8.3}, {"branch": 3, "at": "q = (1/11, 0, 0)", "equivalent_wavevectors": 4, "frequency_cm-1": 39, "speed_km_per_s": 6.5, "lifetime_ps": 180, "percent_of_heat": 6.9}, {"branch": 1, "at": "q = (1/11, 1/11, 0)", "equivalent_wavevectors": 4, "frequency_cm-1": 30, "speed_km_per_s": 3.6, "lifetime_ps": 660, "percent_of_heat": 6.8}, {"branch": 3, "at": "q = (1/11, 0, 1/5)", "equivalent_wavevectors": 8, "frequency_cm-1": 60, "speed_km_per_s": 6.3, "lifetime_ps": 45, "percent_of_heat": 3.0}, {"branch": 3, "at": "q = (1/11, 1/11, 0)", "equivalent_wavevectors": 4, "frequency_cm-1": 58, "speed_km_per_s": 6.5, "lifetime_ps": 74, "percent_of_heat": 2.5}, {"branch": 3, "at": "q = (0, 0, 1/5)", "equivalent_wavevectors": 2, "frequency_cm-1": 42, "speed_km_per_s": 6.4, "lifetime_ps": 110, "percent_of_heat": 2.4}, {"branch": 1, "at": "q = (1/11, 0, 0)", "equivalent_wavevectors": 4, "frequency_cm-1": 27, "speed_km_per_s": 4.6, "lifetime_ps": 120, "percent_of_heat": 2.2}, {"branch": 3, "at": "q = (1/11, 1/11, 1/5)", "equivalent_wavevectors": 8, "frequency_cm-1": 74, "speed_km_per_s": 6.2, "lifetime_ps": 34, "percent_of_heat": 1.9}], "heat_capacity_weighted_anharmonic_linewidth_percent_of_frequency": 0.91, "cubic_forces_at_classical_thermal_displacements_percent_of_harmonic": 21, "four_phonon_percent_of_heat_carrying_phonons_scattering": 10, "tunnelling_percent_of_conductivity": 1}, "structure": {"cell": {"a": 5.262, "c": 10.539}, "sites": [["Be", "2a", 0, 0, 0], ["Be", "2c", 0, 0.5, 0.25], ["Sn", "2b", 0, 0, 0.5], ["Si", "2d", 0, 0.5, 0.75], ["P", "8g", 0.2187, 0.2283, 0.1327]], "relaxed_in": "r²SCAN", "starting_structure": "a calculated one from the Open Quantum Materials Database"}, "ground_state": {"method": "r²SCAN", "program": "dft", "energy_above_hull_meV_per_atom": 18, "magnetic_order": "none"}, "notes_on_the_results": {"notes": ["The conductivity would be 12% higher without four-phonon scattering, and 1% lower in the relaxation-time approximation.", "Our own correction for the longest sound waves, which phono3py's mesh samples poorly, gives 15% of the conductivity.", "By the fitted force constants, the lowest optical mode at Γ is 139 cm⁻¹, moving the atoms mostly perpendicular to c, with 41% of its kinetic energy on P, 39% on Sn and 16% on Si; and the lowest mode of the waves that double the cell, at q = (1/2, 1/2, 0), is 88 cm⁻¹, moving the atoms mostly perpendicular to c, with 76% of its kinetic energy on Sn and 22% on P.", "A separate calculation of its harmonic spectrum, by frozen waves, found no imaginary mode at its own wavevectors."]}, "run_times": {"this_property": ["Drawing of randomly displaced supercells: 2 s on 4 vCPUs (AMD EPYC).", "r²SCAN single point, 78 runs: from 6 s (32 atoms, 16 k-points) to 14 s (40 atoms, 24 k-points) on 16 vCPUs (AMD EPYC), summing to 11 min.", "r²SCAN single point, 104 runs: from 9 s (24 atoms, 18 k-points) to 23 s (40 atoms, 9 k-points) on 4 vCPUs (AMD EPYC), summing to 25 min.", "r²SCAN DFPT permittivity and Born charges with their ground state (8 atoms, 5×5×5 k-mesh, 7×7×7 k-mesh for the density and further k-points of its own for the field's response): 28 s on 16 vCPUs (AMD EPYC).", "phono3py and FourPhonon, phonon Boltzmann transport with three-phonon scattering and randomly sampled four-phonon processes, after a fit of force constants to given forces (8 atoms, 1,210 three-phonon q-points): 5.8 min on 16 vCPUs (Intel Xeon).", "Together these used 6.3 vCPU-hours."]}}